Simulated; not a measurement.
{"formula": "CaMg2In3", "space_group": "P6_3/mmc", "property": "relaxed structure and formation energy", "method": {"name": "r²SCAN", "program": "dft", "known_error": "On alloys and other crystals with few anions or none in our tests, it missed measured formation enthalpies by 0.05 eV per atom and volumes by 1.5% on average. Its competing phases and elements may have used any of our builds. Put on one zero, their energies agreed within 0.13 meV per atom in nine of ten, but about one magnetic run in fifty ended in another state."}, "notes": ["A learned potential took the relaxation's first steps, and DFT finished it. No distortion of lower symmetry was looked for, except any that an order of spins or orbitals brings, so the crystal may be unstable against one.", "The hull is built from a list of measured and predicted phases of these elements, in the same method. Most of those were relaxed by a learned potential and then loosely by DFT, which in a few left the potential's cell as it was.", "The states at the Fermi level are averaged over about 0.1 eV.", "A label such as In1 counts that element's sites, in the structure's order.", "The formation energy is relative to fcc Ca, hcp Mg and tetragonal In.", "Our list of phases has no other structure of this formula, so none was compared."], "structure": {"cell": {"a": 5.111, "c": 13.345}, "sites": [["Ca", "2b", 0, 0, 0.25], ["Mg", "4f", "1/3", "2/3", 0.0927], ["In", "2a", 0, 0, 0], ["In", "4f", "1/3", "2/3", 0.6388]], "relaxed_in": "r²SCAN", "before_relaxation": {"source": "a calculated one from the Alexandria database", "space_group": "P6_3/mmc", "cell": {"a": 5.159, "c": 13.346}, "sites": [["Ca", "2b", 0, 0, 0.25], ["Mg", "4f", "1/3", "2/3", 0.0993], ["In", "2a", 0, 0, 0], ["In", "4f", "1/3", "2/3", 0.6373]]}}, "values": {"formation_energy_eV_per_atom": -0.273, "energy_above_hull_meV_per_atom": 89, "cohesive_energy_eV_per_atom": 2.39, "band_gap_eV": 0.0, "states_at_fermi_level_per_eV_per_atom": 0.37, "unenhanced_sommerfeld_coefficient_mJ_per_K2_per_mol_of_atoms": 0.87, "density_g_per_cm3": 4.76, "volume_Å3_per_atom": 25.16, "magnetic_order": "none", "dimensions_of_bonding": 3, "is_polar": false, "nearest_neighbours_Å": {"In–In": 2.97, "Mg–In": 3.01, "Ca–In": 3.3}, "neighbours": {"Ca": "8 In (6 at 3.30 and 2 at 3.34 Å) and 6 Mg at 3.62 Å", "Mg": "7 In (3 at 3.01, 1 at 3.09 and 3 at 3.20 Å) and 3 Ca at 3.62 Å", "In1": "6 Mg at 3.20 Å, 2 Ca at 3.34 Å and 6 In at 3.48 Å", "In2": "4 In (1 at 2.97 and 3 at 3.48 Å), 4 Mg (3 at 3.01 and 1 at 3.09 Å) and 3 Ca at 3.30 Å"}, "shortest_distances_of_other_pairs_Å": {"Mg–Mg": 3.85}, "lowest_mixture_of_other_formulas": [{"formula": "CaIn2", "space_group": "P6_3/mmc", "share_of_atoms": 0.5, "formation_energy_eV_per_atom": -0.594, "structure_is_from": "the Materials Project"}, {"formula": "Mg2In", "space_group": "P-62m", "share_of_atoms": 0.5, "formation_energy_eV_per_atom": -0.13, "structure_is_from": "the Materials Project"}], "energy_above_that_mixture_meV_per_atom": 89}, "notes_on_the_results": {"notes": ["No moments survive from a start with parallel spins."]}, "run_times": {"relaxation_and_ground_state": ["The learned potential PET-MAD, first guess at the structure, which DFT may not use (12 atoms): 12 s on 4 vCPUs (AMD EPYC).", "r²SCAN single point, 4 runs (12 atoms): from 9 s (147 k-points, light settings) to 18 s (400 k-points) on 4 vCPUs, summing to 54 s.", "r²SCAN relaxation (12 atoms, 192 k-points, 5 steps): 10 s on 16 vCPUs (AMD EPYC).", "r²SCAN single point with band energies (12 atoms, 192 k-points, bands at 87 k-points): 13 s on 16 vCPUs (AMD EPYC).", "Together these used 11 vCPU-minutes."]}}